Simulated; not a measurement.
{"formula": "GdAl3C3", "space_group": "P6_3/mmc", "property": "orbital make-up of the electronic states", "method": {"name": "r²SCAN, with Löwdin's projections of the states", "program": "our DFT code", "known_error": "In our tests on 61 crystals, our DFT code and VASP agreed within 0.05 eV on a centre and 1 point on a share nine times in ten, but another choice of orbitals often changes a share by 10 to 60% of itself, and typically moves a centre by 0.1 eV, or by 0.3 for an early metal's d and 0.7 for a metal's p."}, "notes": ["Our DFT code projects the states on free atoms' orbitals, made orthogonal by Löwdin's method, and our own script averages over energy, so counts and shares are approximate.", "A shell's centre is the mean energy of the middle 80% of its filled states, over all its element's atoms, and its marks are the means around their 10% and 90% points. Its count includes its share of the bonds, so a formally empty shell has one too.", "r²SCAN puts Gd's filled 4f states about 3 eV too high, and its empty ones too low.", "Energies are from the Fermi level, and states are counted down to −12 eV, or −17 for Gd 5d, Al 3p and C 2p. A shell may have gaps between its marks, so its centre is a mean and needn't be a level. Weight in a distant band can pull a mark far out, and the centre too.", "Densities of states are of both spins, and are converged to about 5%, except beside narrow peaks and in dips. Those at the Fermi level are averaged over about 0.1 eV, so beside a steep edge they take in its tail.", "The rest of the states lies in shells that aren't named, such as most elements' outer s, or in no orbital, as between the atoms. Most metals' empty p shells aren't projected on, so their neighbours' counts and shares take in part of that weight.", "The d shell of Gd is wide enough to take in part of the neighbours' states, so its weight in the filled states and at the Fermi level can be too high.", "These states are calculated without spin–orbit coupling, which would split Gd 4f.", "The remaining notes are on the crystal's structure and ground state.", "r²SCAN can choose the wrong magnetic order in a metal."], "caution": "The crystal's structure or ground state is in some doubt; see the notes after the results.", "values": {"filled_shells": {"Gd 5d": {"electrons_per_atom": 2.0, "centre_eV": null, "lower_mark_eV": null, "upper_mark_eV": -1.3}, "Gd 4f": {"electrons_per_atom": 7.1, "centre_eV": -4.22, "lower_mark_eV": -4.4, "upper_mark_eV": -4.0}, "Al 3p": {"electrons_per_atom": 1.5, "centre_eV": null, "lower_mark_eV": null, "upper_mark_eV": -1.8}, "C 2p": {"electrons_per_atom": 3.7, "centre_eV": -2.87, "lower_mark_eV": -5.7, "upper_mark_eV": -1.0}}, "states_at_the_fermi_level_per_eV_per_atom": 0.023, "mean_states_per_eV_per_atom_in_ranges_from_the_fermi_level": {"−1.5 to 0 eV": 0.32, "−0.3 to 0 eV": 0.03, "0 to 0.3 eV": 0.027, "0 to 1.5 eV": 0.08}, "shares_at_the_fermi_level_percent": {"C 2p": 51, "Gd 5d": 33, "Al 3p": 6, "Gd 4f": 1, "the rest": 10}, "states_at_the_fermi_level_per_eV_per_atom_of_its_element": {"Gd 5d": 0.052, "Gd 4f": 0.002, "Al 3p": 0.003, "C 2p": 0.027}}, "structure": {"cell": {"a": 3.433, "c": 17.386}, "sites": [["Gd", "2a", 0, 0, 0], ["Al", "2c", "1/3", "2/3", 0.25], ["Al", "4f", "1/3", "2/3", 0.635], ["C", "2d", "1/3", "2/3", 0.75], ["C", "4f", "1/3", "2/3", 0.0949]], "relaxed_in": "r²SCAN", "starting_structure": "a calculated one from the Materials Project"}, "ground_state": {"method": "r²SCAN", "program": "our DFT code", "energy_above_hull_meV_per_atom": 0, "magnetic_order": "ferromagnetic", "kind_of_order_is_decided_in_this_method": false}, "notes_on_the_results": {"notes": ["Part of Gd 5d lies far down, among the s bands, which pull its lower mark down to −10.2 eV, and can pull its centre too, which comes out at −3.73 eV, so neither is given as a value.", "Part of Al 3p lies far down, among the s bands, which pull its lower mark down to −12.0 eV, and can pull its centre too, which comes out at −6.06 eV, so neither is given as a value.", "Within 1.5 eV of the Fermi level the density of states, per eV and atom and averaged over about 0.1 eV, is highest (0.73) at −1.00 eV. Within 1.5 eV of the Fermi level it is lowest (0.021) at −0.05 eV.", "The remaining notes are on the crystal's structure and ground state.", "The magnetic order is undecided, since the lowest states are too close to rank with confidence."]}, "run_times": {"this_property": ["Our DFT code, r²SCAN single point with density of states (14 atoms, 432 k-points, 1,936-point k-mesh for the density of states, spin-polarised): 25 s on 16 vCPUs (AMD EPYC)."]}}